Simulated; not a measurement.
{"formula": "CsInTe2", "space_group": "C2/c", "property": "effective masses", "method": {"name": "r²SCAN+rVV10 without spin–orbit coupling or phonons, as the bare bands' conductivity masses, averaged over each edge's carriers at 300 K", "program": "The DFT code and BoltzTraP2 26.3.1", "known_error": "In our tests against HSE06 with spin–orbit coupling, r²SCAN's mean masses were 8% off for the electrons of 12 semiconductors and 13% off for the holes of nine, which were mostly too light."}, "notes": ["A carrier's mass is the harmonic mean over directions.", "The distance to the next band is the least at one k-point, among the states within 0.1 eV of the edge.", "Spin–orbit coupling on its heavy atoms can change the masses markedly.", "The remaining notes are on the crystal's structure and ground state.", "The gap in r²SCAN+rVV10 is typically 20 to 30% too narrow, by our tests.", "With spin–orbit coupling a gap in r²SCAN+rVV10 is usually too narrow, so it needn't be nearer the real one than the gap without."], "caution": "The crystal's structure or ground state is in some doubt; see the notes after the results.", "structure": {"cell": {"a": 12.387, "b": 12.387, "c": 18.161, "beta": 99.83}, "sites": [["Cs", "8f", 0.0354, 0.1874, 0.3966], ["Cs", "8f", 0.2158, 0.4368, 0.1125], ["In", "8f", 0.1028, 0.1871, 0.6647], ["In", "8f", 0.1463, 0.4368, 0.8334], ["Te", "4e", 0, 0.4209, 0.25], ["Te", "4e", 0, 0.9542, 0.25], ["Te", "8f", 0.0471, 0.3127, 0.9314], ["Te", "8f", 0.2042, 0.0606, 0.5679], ["Te", "8f", 0.2337, 0.188, 0.2513]], "relaxed_in": "r²SCAN+rVV10", "starting_structure": "a measured one from the Crystallography Open Database"}, "values": {"electron_mass_mₑ": 0.26, "electron_masses_by_direction_mₑ": {"at 5° from c": 0.45, "across that direction": 0.22}, "electron_density_of_states_mass_mₑ": 0.26, "effective_density_of_conduction_states_at_300_K_per_cm3": 3.3e+18, "conduction_bottom_at": "Γ", "distance_to_the_next_conduction_band_eV": 0.1, "hole_mass_mₑ": 1.0, "hole_masses_by_direction_mₑ": {"along a": 0.67, "along b": 0.67, "normal to the ab plane": 31}, "hole_density_of_states_mass_mₑ": 3.7, "effective_density_of_valence_states_at_300_K_per_cm3": 1.8e+20, "valence_top_at": "Γ", "distance_to_the_next_valence_band_eV": 0.0}, "ground_state": {"method": "r²SCAN+rVV10", "program": "dft", "energy_above_hull_meV_per_atom": 0, "magnetic_order": "none"}, "notes_on_the_results": {"notes": ["Two bands meet at the valence top, to within 5 meV.", "The remaining notes are on the crystal's structure and ground state.", "The ground state's band edges weren't searched for again with spin–orbit coupling, so its gap with that may be too wide."]}, "run_times": {"this_property": ["r²SCAN+rVV10 single point with band energies, 6 runs (32 atoms, 9 k-points): from 18 s (bands at 16 k-points) to 5.1 min (bands at 320 k-points) on 16 vCPUs (AMD EPYC), summing to 18 min.", "BoltzTraP2, band interpolation and Boltzmann transport (32 atoms, 23 bands, 572 irreducible k-points): 16 s on 4 vCPUs (Intel Xeon).", "Together these used 4.9 vCPU-hours."]}}